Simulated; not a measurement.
{"formula": "Sr4GeP4", "space_group": "P-43n", "property": "spin–orbit splittings at the band edges", "method": {"name": "r²SCAN with spin–orbit coupling", "program": "dft", "known_error": "In our tests on 11 semiconductors with no atom heavier than tellurium, r²SCAN's split-off energies were typically 5% under the measured ones (in Carrier and Wei, arXiv:cond-mat/0403409), while its gaps are usually too narrow, and its spin splittings have had only one test against measurement (Sakano et al., arXiv:1205.3005)."}, "notes": ["The bands, and so the gap, were made self-consistent with spin–orbit coupling, with no atom moved.", "The remaining notes are on the crystal's structure and ground state.", "The gap in r²SCAN+rVV10 is typically 20 to 30% too narrow, by our tests."], "structure": {"cell": {"a": 12.484}, "sites": [["Sr", "8e", 0.145, 0.145, 0.145], ["Sr", "24i", 0.096, 0.3553, 0.8674], ["Ge", "2a", 0, 0, 0], ["Ge", "6c", 0.25, 0.5, 0], ["P", "8e", 0.3915, 0.3915, 0.3915], ["P", "24i", 0.1067, 0.3524, 0.6173]], "relaxed_in": "r²SCAN+rVV10", "starting_structure": "a calculated one from the Materials Project"}, "values": {"r²SCAN_gap_without_the_coupling_eV": 1.34, "r²SCAN_gap_with_the_coupling_eV": 1.32, "valence_top_at": "Γ", "conduction_bottom_at": "Γ", "valence_spin_splitting_meV": 0, "conduction_spin_splitting_meV": 0}, "ground_state": {"method": "r²SCAN+rVV10", "program": "dft", "energy_above_hull_meV_per_atom": 0, "magnetic_order": "none"}, "notes_on_the_results": {"notes": ["Without the coupling, the valence edge at Γ is a threefold level. With it, the second pair of levels there lies under 1 meV lower than the first, and the third 69 meV lower. The closest fit to one threefold level has a split-off energy of 69 meV. That doesn't count as a value, since without the coupling another level lies only 142 meV beyond it, and may be among those pairs.", "Without the coupling, the conduction edge isn't a threefold level that lies clear of the other bands, so it gets no split-off energy.", "Spins at the valence edge: the band's two branches lie within 1 meV of each other. At Γ the level is fourfold, or nearly, so no one linear coefficient describes it.", "Spins at the conduction edge: the band's two branches lie within 1 meV of each other. At Γ the level is fourfold, or nearly, so no one linear coefficient describes it."]}, "run_times": {"this_property": ["r²SCAN single point, 2 runs (72 atoms): 22 s (2×2×2 k-mesh) and 35 s (3×3×3 k-mesh) on 16 vCPUs (AMD EPYC).", "r²SCAN single point with band energies, 2 runs (72 atoms, 2×2×2 k-mesh): 34 s (bands at 2 k-points) and 37 s (bands at 6 k-points) on 16 vCPUs (AMD EPYC).", "r²SCAN+SOC single point with band energies (72 atoms, 2×2×2 k-mesh, with a search for the band edges over many further k-points): 14 min on 16 vCPUs (AMD EPYC).", "Together these used 4.3 vCPU-hours."]}}